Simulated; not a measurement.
{"formula": "Rb3KMg2H8", "space_group": "P-3m1", "property": "band gap", "method": {"name": "HSE06, without phonons or spin–orbit coupling, but for the values that name the coupling", "program": "dft", "known_error": "In our tests on crystals other than halides to which it gave 4 to 6 eV, HSE06 missed 14 measured band gaps by 0.4 eV on average, nearly always too narrow, and 28 edges of absorption by as much, either way."}, "notes": ["HSE06's band edges were sought on its k-mesh, at points where the ground state's bands lie at or near their edges, and where its own levels pointed to a narrower gap. So a place that symmetry doesn't fix is usually taken from those bands, and is only rough.", "Coordinates of k are in the reciprocal axes of the conventional cell."], "structure": {"cell": {"a": 6.377, "c": 8.082}, "sites": [["Rb", "1a", 0, 0, 0], ["Rb", "2d", "1/3", "2/3", 0.3467], ["K", "1b", 0, 0, 0.5], ["Mg", "2d", "1/3", "2/3", 0.7958], ["H", "2d", "1/3", "2/3", 0.0186], ["H", "6i", 0.181, 0.819, 0.6995]], "relaxed_in": "r²SCAN", "starting_structure": "a calculated one from the Alexandria database"}, "values": {"band_gap_eV": 4.94, "gap_type": "indirect", "valence_top_at": "Γ", "conduction_bottom_at": "M", "least_direct_gap_eV": 5.18, "least_direct_gap_at": "near k = (0.43, 0.05, 0)", "band_gap_with_spin_orbit_eV": 4.94}, "ground_state": {"method": "r²SCAN", "program": "dft", "energy_above_hull_meV_per_atom": 42, "band_gap_eV": 4.37, "magnetic_order": "none"}, "notes_on_the_results": {"notes": ["Spin–orbit coupling doesn't change the gap in r²SCAN on this structure, and so is taken not to change HSE06's."]}, "run_times": {"this_property": ["HSE06 single point with band energies (14 atoms, 18 k-points, bands at 3 k-points): 10 s on 16 vCPUs (Intel Xeon).", "r²SCAN+SOC single point with band energies (14 atoms, 36 k-points, with a search for the band edges over many further k-points): 9 s on 16 vCPUs (Intel Xeon).", "Together these used 5.1 vCPU-minutes.", "Of these, the runs added for a study of the band edges with spin–orbit coupling (methods run: r²SCAN+SOC) used 2.4 vCPU-minutes.", "A calculation may also rest on runs that weren't added for it."]}}